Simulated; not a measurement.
{"material": "amorphous Ge₃₉Sb₂₈Se₃₃", "family": "infrared chalcogenide glasses", "design": {"base": "Sb", "second": "Ge", "second_percent": 39, "third": "Se", "third_percent": 33, "fourth": null, "fourth_percent": 0}, "nominal_atomic_percent": {"Ge": 39.0, "Sb": 28.0, "Se": 33.0}, "method": "One cell of this glass, which learned potentials quenched from the melt and DFT then relaxed. One cell's values scatter about the glass's. The melts were cooled under a load, which was chosen to bring six trial glasses near their measured densities. So fast a quench leaves more disorder than a real glass has, and the composition may really crystallise or unmix. VASP then calculated the cells in r²SCAN+rVV10 at one k-point, without spin. A cell counts as relaxed if no force is over 0.15 eV/Å. A learned potential proposes how the ions follow a strain or a field, and directions in which it slides are pinned. That can leave one cell's modulus a fifth too high. The moduli are Voigt's averages, an upper bound. Neighbours are counted within 0.4 Å of the sum of their covalent radii but not across four-membered rings, and their means are over the atoms. The mean bond length averages each kind of bond's median. The formation energy is from the elements' crystals and molecules, whose runs had their own cutoff and k-meshes, with no correction. The electrons' responses are plain r²SCAN's. The spectrum is of independent electrons on a finer mesh, with the empty bands raised by HSE06's shift. Tauc's line is fitted where α is 100,000 to 400,000 per cm. The index is at 1550 nm, from that spectrum alone. The index leaves out the defects' absorption, below the Tauc gap or under 0.25 eV in r²SCAN. A nearly gapless cell's index can be a fifth from the others'.", "check_against_measurements": {"summary": "Against measurements on chalcogenide films and glasses, this method's mean error, and its root-mean-square error in a change, were: density 3% low and 4% (32 cases, and 1 with no value); Young's modulus 14% low and 20% (32 cases); index 7% high and 11% (18 cases); dielectric constant κ 4% high and 24% (8 cases, and 2 with no value); Tauc gap 22% low and 29% (27 cases). Over amorphous materials of all sorts, they were 1% high and 2% for 50 bond lengths, and 1% high and 13% for 53 coordination numbers. Between like materials the Tauc gap did no better than predicting no change. There were too few cases to judge dielectric constant κ. No formation energy or thermal conductivity was compared.", "properties": {"density": {"bar": "met", "least_change_taken_as_resolved": "10%"}, "Young's modulus": {"bar": "missed, with an error in a change of 20%, against a bar of 13% and 44% for predicting no change", "least_change_taken_as_resolved": "22%"}, "refractive index": {"bar": "missed, with an error in a change of 11%, against a bar of 3.5% and 22% for predicting no change", "least_change_taken_as_resolved": "13%"}, "mean bond length": {"bar": "missed, with an error in a change of 2.7% among films, against a bar of 2% and 22% for predicting no change", "least_change_taken_as_resolved": "4%"}, "mean coordination number": {"bar": "missed, with an error in a change of 13% (15% among films), against a bar of 10% and 69% for predicting no change", "least_change_taken_as_resolved": "17%"}}, "failed": {"Tauc gap, between like materials": "an error in a change of 29%, against a bar of 9% and 24% for predicting no change"}}, "atoms_in_the_cell": {"Ge": 39, "Sb": 28, "Se": 33}, "density_g_per_cm3": 5.284, "youngs_modulus_gpa": 37.411, "mean_coordination": 3.12, "mean_bond_length_angstrom": 2.575, "formation_energy_ev_per_atom": -0.023, "bulk_modulus_gpa": 27.227, "shear_modulus_gpa": 14.717, "failures": [], "structure_from_the_learned_potential": {"cubic_cell_side_angstrom": 14.039, "positions_angstrom": {"Ge": [[2.446, 6.901, 5.326], [6.207, 0.657, 6.863], [8.923, 11.424, 5.296], [6.911, 7.459, 10.178], [5.644, 9.479, 9.564], [8.075, 2.788, 10.05], [13.98, 1.486, 0.525], [1.17, 2.119, 4.147], [7.619, 13.558, 5.084], [11.209, 0.726, 11.745], [11.972, 10.878, 8.161], [6.444, 6.837, 13.75], [7.524, 12.928, 11.531], [11.859, 1.068, 1.806], [4.077, 0.234, 3.565], [9.43, 4.841, 9.991], [5.153, 5.832, 10.56], [7.571, 2.548, 7.697], [12.401, 2.835, 11.06], [9.054, 0.591, 10.53], [9.38, 12.913, 0.831], [12.05, 4.406, 4.126], [13.301, 13.266, 11.462], [0.659, 9.804, 12.272], [1.816, 5.32, 1.408], [6.663, 4.752, 7.231], [4.452, 5.424, 8.194], [6.587, 2.99, 4.058], [1.055, 13.856, 9.682], [5.129, 12.956, 8.22], [4.801, 1.822, 5.254], [8.174, 6.306, 8.464], [12.138, 6.279, 1.53], [1.794, 3.255, 11.706], [11.359, 11.106, 5.749], [10.041, 8.399, 3.633], [2.862, 3.328, 5.495], [1.533, 2.835, 1.852], [1.743, 13.735, 4.034]], "Sb": [[3.421, 9.326, 8.11], [11.993, 4.867, 9.298], [0.636, 8.196, 10.045], [7.365, 9.724, 6.564], [5.829, 3.336, 11.421], [9.646, 5.7, 12.507], [1.302, 12.057, 6.02], [2.045, 4.269, 7.965], [5.974, 12.469, 3.246], [12.063, 7.335, 10.875], [9.962, 2.34, 6.475], [2.852, 11.421, 12.315], [3.782, 0.05, 10.351], [5.477, 13.772, 13.061], [9.5, 13.667, 8.101], [3.912, 1.654, 1.34], [10.302, 9.343, 9.571], [12.272, 12.367, 2.367], [3.2, 8.37, 1.895], [3.885, 6.895, 12.702], [9.643, 8.03, 7.093], [8.267, 8.223, 12.348], [4.136, 11.403, 6.273], [3.718, 11.16, 1.074], [13.969, 6.411, 13.638], [8.907, 1.553, 3.907], [5.892, 8.85, 2.974], [7.266, 11.531, 9.04]], "Se": [[11.946, 13.18, 8.737], [13.077, 2.526, 5.131], [8.96, 10.616, 3.037], [0.227, 10.394, 8.586], [13.378, 6.287, 3.623], [0.324, 8.875, 0.408], [3.396, 4.532, 13.722], [10.718, 8.129, 1.272], [12.662, 11.115, 12.236], [10.245, 1.176, 13.928], [12.134, 13.182, 4.836], [6.032, 9.972, 0.633], [1.877, 8.843, 4.123], [1.481, 5.397, 10.594], [7.075, 13.902, 1.256], [6.995, 6.726, 2.033], [4.175, 2.401, 9.324], [12.221, 9.339, 4.524], [7.436, 4.573, 13.416], [0.769, 6.331, 6.844], [13.56, 3.469, 13.088], [10.455, 4.925, 5.763], [5.607, 3.51, 1.951], [6.881, 5.216, 4.924], [1.075, 0.064, 12.948], [0.22, 2.126, 9.665], [4.779, 9.717, 11.772], [4.486, 7.425, 6.657], [1.219, 0.235, 7.287], [11.112, 4.12, 1.943], [9.107, 11.671, 12.782], [3.358, 5.207, 3.962], [0.907, 12.743, 2.058]]}}, "structure_relaxed_by_dft": {"cubic_cell_side_angstrom": 14.062, "positions_angstrom": {"Ge": [[2.453, 6.928, 5.252], [6.207, 0.669, 6.856], [8.886, 11.459, 5.295], [6.905, 7.457, 10.223], [5.671, 9.524, 9.619], [8.056, 2.78, 10.116], [13.956, 1.564, 0.512], [1.132, 2.133, 4.135], [7.628, 13.62, 5.077], [11.254, 0.708, 11.715], [11.963, 10.859, 8.161], [6.403, 6.802, 13.768], [7.616, 12.899, 11.566], [11.91, 1.045, 1.87], [4.101, 0.261, 3.55], [9.425, 4.841, 10.049], [5.135, 5.804, 10.58], [7.575, 2.539, 7.739], [12.43, 2.822, 11.041], [9.08, 0.565, 10.504], [9.462, 12.949, 0.838], [12.068, 4.462, 4.176], [13.361, 13.31, 11.599], [0.719, 9.862, 12.34], [1.804, 5.342, 1.441], [6.685, 4.751, 7.259], [4.472, 5.428, 8.192], [6.586, 3.002, 4.056], [1.035, 13.885, 9.735], [5.134, 12.964, 8.175], [4.787, 1.851, 5.254], [8.187, 6.316, 8.495], [12.132, 6.318, 1.558], [1.81, 3.273, 11.771], [11.302, 11.164, 5.765], [9.953, 8.311, 3.633], [2.844, 3.373, 5.445], [1.5, 2.863, 1.857], [1.767, 13.771, 4.025]], "Sb": [[3.49, 9.299, 8.098], [11.97, 4.809, 9.22], [0.66, 8.234, 10.142], [7.405, 9.731, 6.63], [5.772, 3.283, 11.465], [9.66, 5.657, 12.584], [1.281, 12.089, 6.023], [2.046, 4.303, 7.908], [6.017, 12.537, 3.196], [12.099, 7.271, 10.829], [9.966, 2.384, 6.522], [2.88, 11.496, 12.361], [3.817, 14.042, 10.302], [5.617, 13.841, 13.033], [9.568, 13.727, 8.048], [3.855, 1.654, 1.298], [10.358, 9.328, 9.65], [12.367, 12.332, 2.317], [3.225, 8.451, 1.879], [3.808, 6.876, 12.668], [9.708, 8.021, 7.149], [8.277, 8.184, 12.396], [4.122, 11.394, 6.247], [3.712, 11.227, 1.088], [13.956, 6.506, 13.678], [8.924, 1.591, 3.913], [5.994, 8.941, 2.921], [7.288, 11.544, 9.009]], "Se": [[11.948, 13.149, 8.864], [13.12, 2.599, 5.222], [8.828, 10.522, 3.065], [0.192, 10.237, 8.417], [13.403, 6.336, 3.628], [0.346, 8.916, 0.472], [3.402, 4.542, 13.785], [10.778, 8.223, 1.276], [12.725, 11.144, 12.334], [10.321, 1.196, 13.92], [12.189, 13.181, 4.778], [6.055, 10.06, 0.577], [1.913, 8.925, 4.112], [1.521, 5.416, 10.608], [7.154, 14.01, 1.22], [6.968, 6.725, 2.024], [4.106, 2.357, 9.319], [12.104, 9.296, 4.633], [7.419, 4.521, 13.453], [0.805, 6.36, 6.812], [13.544, 3.527, 13.094], [10.455, 5.015, 5.8], [5.611, 3.489, 1.923], [6.866, 5.227, 4.957], [1.117, 0.121, 13.015], [0.338, 2.163, 9.738], [4.703, 9.677, 11.8], [4.517, 7.4, 6.617], [1.102, 0.218, 7.342], [11.065, 4.191, 1.994], [9.227, 11.684, 12.844], [3.383, 5.238, 3.853], [0.974, 12.509, 2.146]]}}, "run_times": ["melt and quench on a learned NEP in LAMMPS, and an anneal on PET-MAD-S 1.6, 6 runs (100 atoms): 1,299 to 1,383 s each on 4 vCPUs (AMD EPYC).", "r²SCAN+rVV10 relaxation in VASP, 6 runs (100 atoms): 438 to 1,262 s each on 16 vCPUs (AMD EPYC).", "r²SCAN response to a field in VASP, with no result, 2 runs: 84 to 92 s each on 16 vCPUs (AMD EPYC).", "r²SCAN+rVV10 elastic constants in VASP, 6 runs (100 atoms): 588 to 1,357 s each on 16 vCPUs (AMD EPYC).", "HSE06 levels in VASP, 4 runs (100 atoms): 154 to 244 s each on 16 vCPUs (AMD EPYC).", "r²SCAN optical spectrum in VASP, 4 runs (100 atoms): 397 to 564 s each on 16 vCPUs (AMD EPYC).", "r²SCAN response to a field in VASP, 2 runs (100 atoms): 2,522 to 3,357 s each on 16 vCPUs (AMD EPYC).", "r²SCAN+rVV10 force constants in VASP, 2 runs (100 atoms): 683 to 711 s each on 16 vCPUs (AMD EPYC)."]}